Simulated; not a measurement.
{"formula": "BaRuAuP", "space_group": "P4/nmm", "property": "relaxed structure and formation energy", "method": {"name": "r²SCAN", "program": "dft", "known_error": "On compounds other than oxides and halides in our tests, it missed measured formation enthalpies by 0.06 eV per atom and volumes by 1.6% on average. Its competing phases and elements may have used any of our builds. Put on one zero, their energies agreed within 0.13 meV per atom in nine of ten, but about one magnetic run in fifty ended in another state."}, "notes": ["A learned potential took the relaxation's first steps, and DFT finished it. No distortion of lower symmetry was looked for, except any that an order of spins or orbitals brings, so the crystal may be unstable against one.", "The values with spin–orbit coupling rest on a further run, with no atom moved. All the others leave it out.", "The hull is built from a list of measured and predicted phases of these elements, in the same method. Most of those were relaxed by a learned potential and then loosely by DFT, which in a few left the potential's cell as it was.", "In our tests the cohesive energies of 22 transition metals missed by 0.4 eV per atom on average, and a compound carries its elements' errors in proportion.", "The states at the Fermi level are averaged over about 0.1 eV.", "The formation energy is relative to bcc Ba, hcp Ru, fcc Au and black P (measured enthalpies usually start from red P or else from white P, which lies higher).", "Our list of phases has no other structure of this formula, so none was compared."], "values": {"formation_energy_eV_per_atom": -0.9, "energy_above_hull_meV_per_atom": 83, "cohesive_energy_eV_per_atom": 4.69, "band_gap_eV": 0.0, "states_at_fermi_level_per_eV_per_atom": 0.36, "unenhanced_sommerfeld_coefficient_mJ_per_K2_per_mol_of_atoms": 0.84, "density_g_per_cm3": 8.45, "volume_Å3_per_atom": 22.92, "magnetic_order": "none", "formation_energy_with_spin_orbit_eV_per_atom": -0.895, "band_gap_with_spin_orbit_eV": 0.0, "states_at_fermi_level_with_spin_orbit_per_eV_per_atom": 0.36, "dimensions_of_bonding": 3, "is_polar": false, "nearest_neighbours_Å": {"Ru–P": 2.32, "Au–Au": 2.85, "Ba–P": 3.37}, "neighbours": {"Ba": "4 P at 3.37 Å and 4 Au at 3.38 Å [1 more P at 4.10 Å]", "Ru": "4 P at 2.32 Å and 4 Ru at 2.85 Å [RuP₄ tetrahedron, angles 104 to 120°]", "Au": "4 Au at 2.85 Å and 4 Ba at 3.38 Å", "P": "4 Ru at 2.32 Å and 4 Ba at 3.37 Å [PRu₄Ba₄ square antiprism]"}, "shortest_distances_of_other_pairs_Å": {"Ba–Ru": 3.57}, "lowest_mixture_of_other_formulas": [{"formula": "BaRu2P2", "space_group": "I4/mmm", "share_of_atoms": 0.625, "formation_energy_eV_per_atom": -1.083, "structure_is_from": "the Materials Project"}, {"formula": "BaAu2", "space_group": "P6/mmm", "share_of_atoms": 0.375, "formation_energy_eV_per_atom": -0.816, "structure_is_from": "the Materials Project"}], "energy_above_that_mixture_meV_per_atom": 83}, "structure": {"origin_choice": 2, "cell": {"a": 4.025, "c": 11.32}, "sites": [["Ba", "2c", 0.25, 0.25, 0.2604], ["Ru", "2a", 0.75, 0.25, 0], ["Au", "2b", 0.75, 0.25, 0.5], ["P", "2c", 0.25, 0.25, 0.8982]], "relaxed_in": "r²SCAN", "before_relaxation": {"source": "a calculated one from the Alexandria database", "space_group": "P4/nmm", "origin_choice": 2, "cell": {"a": 4.061, "c": 11.395}, "sites": [["Ba", "2c", 0.25, 0.25, 0.2591], ["Ru", "2a", 0.75, 0.25, 0], ["Au", "2b", 0.75, 0.25, 0.5], ["P", "2c", 0.25, 0.25, 0.8979]]}}, "notes_on_the_results": {"notes": ["Through its 4 P, Ba shares edges with 4 Ba and 4 Ru, and corners with 4 Ba (Ba–P–Ba 115°) and 8 Ru. Through its 4 P, Ru shares edges with 4 Ba and 4 Ru, and corners with 8 Ba and 4 Ru (Ru–P–Ru 120°). That count leaves out Au.", "No lower state came from starting with parallel or opposed spins."]}, "run_times": {"relaxation_and_ground_state": ["The learned potential PET-MAD, first guess at the structure, which DFT may not use (8 atoms): 16 s on 4 vCPUs (AMD EPYC).", "r²SCAN single point, 11 runs: from 8 s (8 atoms, 243 k-points, light settings) to 27 s (16 atoms, 98 k-points, spin-polarised, light settings) on 4 vCPUs (AMD EPYC), summing to 2.4 min.", "r²SCAN single point, 2 runs (16 atoms, spin-polarised, light settings): 12 s (100 k-points) and 19 s (108 k-points) on 16 vCPUs (AMD EPYC).", "r²SCAN relaxation (8 atoms, 196 k-points, 5 steps): 19 s on 4 vCPUs (AMD EPYC).", "r²SCAN relaxation (8 atoms, 432 k-points, 5 steps): 11 s on 16 vCPUs (AMD EPYC).", "r²SCAN single point with band energies (8 atoms, 256 k-points, bands at 115 k-points): 19 s on 4 vCPUs (AMD EPYC).", "r²SCAN single point with density of states (8 atoms, 147 k-points, 1,176-point k-mesh for the density of states): 14 s on 4 vCPUs (AMD EPYC).", "r²SCAN+SOC single point with density of states (8 atoms, 147 k-points, 1,176-point k-mesh for the density of states): 22 s on 16 vCPUs (AMD EPYC).", "Together these used 31 vCPU-minutes."]}}